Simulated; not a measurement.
{"formula": "Ta3Nb3Rh2", "space_group": "Pmm2", "property": "Bader charges", "method": {"name": "r²SCAN, with Bader's analysis of the density", "program": "our DFT code", "known_error": "In our tests on over 100 crystals, our DFT code's and VASP's mean charges of an element differed by 0.01 e in the median, and by about 0.3 e at most, in perchlorates, where our DFT code's match a calculation with all the electrons."}, "notes": ["A Bader charge is not an oxidation state: in a salt it's usually smaller, and in an alloy it also counts how the atoms share the space.", "Our own script averages the atoms' charges, and gives any maximum of the density on a bond between two like atoms of a non-metal or metalloid to those atoms.", "Electrons between the atoms, as in an electride, count as an atom's unless the density has a maximum there.", "The values leave out spin–orbit coupling."], "values": {"mean_charges_e": {"Ta": 0.56, "Nb": 0.65, "Rh": -1.82}, "mean_basin_volumes_Å3": {"Ta": 16.1, "Nb": 15.2, "Rh": 21.0}}, "structure": {"cell": {"a": 5.114, "b": 5.172, "c": 5.146}, "sites": [["Ta", "1a", 0, 0, 0], ["Ta", "2h", 0.5, 0.2496, 0.2486], ["Nb", "1a", 0, 0, 0.4983], ["Nb", "2f", 0.2504, 0.5, 0.7494], ["Rh", "1b", 0, 0.5, 0.2473], ["Rh", "1c", 0.5, 0, 0.7511]], "relaxed_in": "r²SCAN", "starting_structure": "a calculated one from the Open Quantum Materials Database"}, "ground_state": {"method": "r²SCAN", "program": "our DFT code", "energy_above_hull_meV_per_atom": 0, "magnetic_order": "none"}, "run_times": {"this_property": ["Our DFT code, r²SCAN single point with Bader charges (8 atoms, 640 k-points): 63 s on 4 vCPUs (AMD EPYC)."]}}